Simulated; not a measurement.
{"formula": "Na3PuO4(O2)", "space_group": "P2_1/c", "property": "effective masses", "method": {"name": "r²SCAN without spin–orbit coupling or phonons, as the bare bands' conductivity masses, averaged over each edge's carriers at 300 K", "program": "The DFT code and BoltzTraP2 26.3.1"}, "notes": ["A carrier's mass is the harmonic mean over directions.", "The distance to the next band is the least at one k-point, among the states within 0.1 eV of the edge.", "The masses are averaged over magnetic domains.", "The moments are held in their order, which a real crystal may have lost at 300 K. Another order, even of nearly the same energy, can halve or double a heavy mass.", "In reality an actinide's 5f bands are much changed by spin–orbit coupling and by correlation, which are left out, so the figures for any edge that is made of them are only a rough guide.", "The remaining notes are on the crystal's structure and ground state.", "A partly filled 5f shell has several states in r²SCAN, and a calculation can end in one that is up to 0.1 eV per atom above the lowest, with another gap and another ranking of the magnetic orders.", "r²SCAN puts the filled 5f levels of plutonium too high and the empty ones too low, so the real gap may be much wider than r²SCAN's, as it was by 1.5 to 2 eV in our tests of three dioxides.", "With spin–orbit coupling a gap in r²SCAN is usually too narrow, so it needn't be nearer the real one than the gap without.", "r²SCAN can choose the wrong magnetic order, or give one to a crystal that really has none."], "caution": "Some of these results are doubtful; see the notes after them.", "values": {"electron_mass_mₑ": 17, "electron_masses_by_direction_mₑ": {"at 5° from a": 13, "along b": 19, "at 5° from the normal to the ab plane": 21}, "electron_density_of_states_mass_mₑ": 9.2, "effective_density_of_conduction_states_at_300_K_per_cm3": 6.9e+20, "distance_to_the_next_conduction_band_of_its_spin_eV": 0.0, "hole_mass_mₑ": 3.4, "hole_masses_by_direction_mₑ": {"along a": 1.6, "normal to the ab plane": 7.2, "along b": 7.9}, "hole_density_of_states_mass_mₑ": 4.4, "effective_density_of_valence_states_at_300_K_per_cm3": 2.3e+20, "distance_to_the_next_valence_band_of_its_spin_eV": 0.0}, "structure": {"cell": {"a": 5.305, "b": 6.056, "c": 9.929, "beta": 122.09}, "sites": [["Na", "2a", 0, 0, 0], ["Na", "4e", 0.2468, 0.051, 0.7669], ["Pu", "2d", 0.5, 0, 0.5], ["O", "4e", 0.102, 0.5924, 0.0196], ["O", "4e", 0.2367, 0.0478, 0.2765], ["O", "4e", 0.4555, 0.2032, 0.0326]], "relaxed_in": "r²SCAN", "starting_structure": "a calculated one from the Alexandria database"}, "ground_state": {"method": "r²SCAN", "program": "dft", "energy_above_hull_meV_per_atom": 62, "magnetic_order": "antiferromagnetic"}, "notes_on_the_results": {"notes": ["The gap of these bands, 1.36 eV, is well under HSE06's, 2.52, so their edges may be other states than the real ones, or have other shapes.", "The magnetic cell is twice as large as the crystal's primitive cell. That folds the bands, so the next band can be the same one, brought from another wavevector.", "The remaining notes are on the crystal's structure and ground state.", "The ground state's moments on plutonium are the spins alone, without the orbital moments that spin–orbit coupling brings. The real moments on plutonium, and their order, may be quite different, or they may vanish.", "The ground state's band edges weren't searched for again with spin–orbit coupling, so its gap with that may be too wide."], "on_the_method": {"known_error": "We have no test on magnets or on bands as narrow as its electrons' and holes', whose masses depend strongly on the functional, and whose real carriers often hop as small polarons."}}, "run_times": {"this_property": ["r²SCAN single point with band energies, 7 runs (40 atoms, 80 k-points, spin-polarised): from 2.5 min (bands at 160 k-points) to 10 min (bands at 297 k-points) on 16 vCPUs, summing to 43 min.", "BoltzTraP2, band interpolation and Boltzmann transport (40 atoms, 34 bands, 575 irreducible k-points): 9 s on 4 vCPUs (Intel Xeon).", "Together these used 11 vCPU-hours."]}}